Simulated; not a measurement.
{"formula": "CuAgAu2", "space_group": "P4/mmm", "property": "optical response and colour of a metal", "method": {"name": "r²SCAN", "program": "dft", "known_error": "In our tests on 21 metals, its reflectance near 633 nm missed the measured one by 4 percentage points in the median, but by 19 to 28 in copper, TiN and AuAl₂, and in an earlier test by 38 in VN."}, "notes": ["The spectrum is that of independent particles, without local fields or spin–orbit coupling. The free electrons' damping isn't calculated, but taken as 0.1 eV. The transitions between bands are smeared by 0.1 eV, and their lifetimes, which would smooth peaks and dips, are left out.", "A reflectance is a flat surface's at normal incidence, and the colour is that of its mirror reflection in daylight. They and ε are means over polarisations. The film is free-standing and has that mean ε, and the sunlight is AM1.5G. The sphere is far smaller than the wavelength, and a value for a range is a mean over photon energy. The dip is the lowest clear local minimum from 390 to 750 nm, and its place is only rough.", "r²SCAN puts the filled d bands of Cu, Ag and Au too high, so any transitions from them begin too low, in a true metal by some tenths of an eV.", "The lowest plasmon is taken as the first energy at which ε₁ rises through zero with an ε₂ under 2, or under 5 if that zero is sharp."], "caution": "The crystal's structure or ground state is in some doubt; see the notes after the results.", "values": {"unscreened_plasma_energy_of_free_electrons_eV": 8.02, "least_unscreened_plasma_energy_over_polarisations_eV": 7.93, "polarisation_of_plasmon_and_onset": "none, as they are those of the mean ε", "lowest_plasmon_eV": null, "interband_onset_eV": null, "reflectance_percent": {"450 nm": 41, "550 nm": 68, "633 nm": 82, "650 nm": 85}, "permittivity_at_633_nm": {"ε1": -11, "ε2": 4.5}, "dip_in_reflectance": {"wavelength_nm": 440, "reflectance_percent": 41}, "interband_ε2": {"0.5 eV": 54, "0.75 eV": 19, "1 eV": 13, "1.25 eV": 6.3, "1.5 eV": 2.9, "2 eV": 4.0, "3 eV": 8.6, "5 eV": 4.4}, "plasmonic_quality_−ε1/ε2_at_633_nm": 2.5, "colour_CIELAB": {"L*": 86, "a*": 3, "b*": 24, "C*": 24}, "sunlight_absorbed_by_an_opaque_piece_percent": 20, "daylight_through_a_10_nm_film_percent": 52, "width_of_hyperbolic_range_eV": 0.0, "absorption_of_a_small_sphere_in_water_um2_per_um3": {"400 to 700 nm": 31, "700 to 1350 nm": 1.0}, "mean_interband_ε2_from_800_to_2500_nm": 15}, "structure": {"cell": {"a": 4.02, "c": 3.964}, "sites": [["Cu", "1a", 0, 0, 0], ["Ag", "1c", 0.5, 0.5, 0], ["Au", "2e", 0, 0.5, 0.5]], "relaxed_in": "r²SCAN", "starting_structure": "a calculated one from the Alexandria database"}, "ground_state": {"method": "r²SCAN", "program": "dft", "energy_above_hull_meV_per_atom": 45, "magnetic_order": "none"}, "notes_on_the_results": {"notes": ["The free electrons' plasma energy is 8.02 eV (8.1 across c and 7.9 along c). The mean ε₁ first rises through zero at 6.31 eV, but with an ε₂ of 3.5 that is too damped to count as a plasmon. With such a loss a zero counts only if its width is under a fifth of its energy, and this one's width is more than that energy. The mean ε has no plasmon up to 24 eV.", "Up to 8 eV, the mean ε₂ of the transitions between bands has a local peak of 9.2 at 3.2 eV. It is already over 1 at 0.3 eV, the lowest energy that is looked at, so no onset is given.", "At 633 nm, depending on the polarisation, it reflects 83% across c and 80% along c, a contrast of 3 points.", "Between 0.5 and 5 eV, a small sphere of it in water absorbs with its most prominent peak at 2.50 eV, where its cross-section for each volume is 48 μm² per μm³ and ε is −3.6 + 5.5i for the polarisation that absorbs most. By 5 eV that cross-section has risen further, to 92. The sphere's plasmon needs ε₁ near −3.5 and a small ε₂.", "From 6.00 eV to 6.54 eV, ε₁ is negative for one polarisation and positive for another. But to count as hyperbolic it has to be larger in size than ε₂ in both, and no such range is 0.05 eV wide. Within that stretch it comes nearest at 6.24 eV, where ε is −0.17 + 3.5i across c and 0.17 + 3.6i along c.", "The remaining notes are on the crystal's structure and ground state.", "The crystal lies 45 meV per atom above another structure of this formula, one from Alexandria in space group P4/mmm too but with its atoms arranged differently."]}, "run_times": {"this_property": ["r²SCAN single point with independent-particle optics (4 atoms, 896 k-points, 448-point k-mesh for the optics, 60 bands, k·p interpolation between the k-points): 61 s on 4 vCPUs (Intel Xeon)."]}}